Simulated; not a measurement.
{"material": "amorphous Si₆₅Sr₃₅ oxynitride with 59% N", "family": "silicate glasses and oxynitrides", "design": {"base": "Si", "second": "Sr", "second_percent": 35, "third": null, "third_percent": 0, "fourth": null, "fourth_percent": 0, "nitrogen": 59}, "nominal_atomic_percent": {"N": 33.06, "O": 22.97, "Si": 28.58, "Sr": 15.39}, "method": "One cell of this glass, which learned potentials quenched from the melt and DFT then relaxed. One cell's values scatter about the glass's. Springs kept the hot anions from pairing. So fast a quench leaves more disorder than a real glass has, and the composition may really crystallise or unmix. VASP then calculated the cells in r²SCAN+rVV10 at one k-point, without spin. A cell counts as relaxed if no force is over 0.15 eV/Å. A learned potential proposes how the ions follow a strain or a field, and directions in which it slides are pinned. That can leave one cell's modulus a fifth too high. The moduli are Voigt's averages, an upper bound. Neighbours are counted within 1.32 times the cation's usual distance to its three nearest anions, and their means are over the cations. The mean bond length averages each kind of bond's median. The formation energy is from the elements' crystals and molecules, whose runs had their own cutoff and k-meshes, with no correction. The electrons' responses are plain r²SCAN's. The spectrum is of independent electrons on a finer mesh, with the empty bands raised by HSE06's shift. Tauc's line is fitted where α is 30,000 to 200,000 per cm, and no gap is given where it ends well below the cells' lowest transitions. The index is at 633 nm, from ε∞ in a finite field, with that spectrum's dispersion.", "check_against_measurements": {"summary": "Against measurements on dense films and bulk glasses of oxides and oxynitrides, this method's mean error, and its root-mean-square error in a change, were: density 1% low and 5% (45 cases); Young's modulus 18% low and 21% (29 cases); index 1% high and 3% (34 cases); dielectric constant κ 3% low and 37% (76 cases); Tauc gap 13% low and 23% (31 cases, and 1 with no value). Over amorphous materials of all sorts, they were 1% high and 2% for 50 bond lengths, and 1% high and 13% for 53 coordination numbers. No formation energy or thermal conductivity was compared.", "properties": {"density": {"bar": "met", "least_change_taken_as_resolved": "12%"}, "Young's modulus": {"bar": "missed, with an error in a change of 21% (23% among films), against a bar of 11% and 64% for predicting no change", "least_change_taken_as_resolved": "26%"}, "refractive index": {"bar": "missed, with an error in a change of 4.1% among films, against a bar of 3.5% and 19% for predicting no change", "least_change_taken_as_resolved": "7%"}, "dielectric constant κ": {"bar": "missed, with an error in a change of 37% (45% among films), against a bar of 15% and 90% for predicting no change", "least_change_taken_as_resolved": "45%"}, "Tauc gap": {"bar": "missed, with an error in a change of 23%, against a bar of 9% and 39% for predicting no change", "least_change_taken_as_resolved": "26%"}, "mean bond length": {"bar": "missed, with an error in a change of 2.7% among films, against a bar of 2% and 22% for predicting no change", "least_change_taken_as_resolved": "4%"}, "mean coordination number": {"bar": "missed, with an error in a change of 13% (15% among films), against a bar of 10% and 69% for predicting no change", "least_change_taken_as_resolved": "17%"}}}, "atoms_in_the_cell": {"N": 32, "O": 23, "Si": 28, "Sr": 15}, "density_g_per_cm3": 3.448, "youngs_modulus_gpa": 95.861, "mean_coordination": 4.721, "mean_bond_length_angstrom": 2.124, "formation_energy_ev_per_atom": -2.0, "static_dielectric_constant": 10.214, "refractive_index": 1.837, "tauc_gap_ev": 4.211, "bulk_modulus_gpa": 70.587, "shear_modulus_gpa": 37.632, "electronic_dielectric_constant": 3.277, "hse06_gap_between_levels_at_gamma_ev": 3.38, "failures": [], "structure_from_the_learned_potential": {"cubic_cell_side_angstrom": 11.231, "positions_angstrom": {"N": [[5.304, 1.843, 2.476], [5.794, 1.927, 10.765], [1.019, 8.519, 9.51], [0.294, 3.592, 10.915], [0.629, 7.327, 4.767], [0.874, 0.019, 8.722], [3.371, 0.615, 10.177], [5.71, 7.914, 9.907], [5.989, 6.263, 3.355], [7.419, 3.383, 1.526], [3.314, 0.829, 7.343], [0.862, 0.866, 0.325], [1.647, 4.605, 2.247], [5.112, 9.868, 6.143], [1.226, 7.553, 1.885], [9.796, 9.726, 8.592], [9.941, 1.501, 9.861], [7.714, 8.449, 2.745], [1.224, 5.287, 8.736], [6.955, 6.045, 7.928], [8.099, 5.052, 5.82], [7.738, 0.812, 1.39], [3.158, 0.131, 1.645], [9.281, 7.496, 7.008], [3.211, 9.725, 8.345], [5.527, 11.036, 8.629], [7.222, 9.141, 8.004], [3.503, 6.792, 4.863], [6.937, 7.84, 5.532], [5.203, 9.006, 3.507], [2.301, 5.503, 0.031], [8.508, 7.479, 9.844]], "O": [[9.803, 9.124, 0.916], [5.494, 4.251, 6.407], [3.727, 6.532, 2.023], [2.027, 7.756, 6.934], [8.513, 2.025, 3.755], [2.697, 2.218, 3.478], [3.956, 4.49, 3.58], [10.035, 2.246, 1.415], [6.79, 5.5, 10.669], [2.787, 2.773, 0.543], [7.277, 3.105, 7.804], [10.507, 9.065, 3.356], [5.921, 10.337, 10.853], [4.079, 0.157, 4.214], [9.976, 4.446, 8.774], [10.476, 1.075, 6.941], [3.194, 7.07, 9.116], [3.926, 4.626, 9.304], [7.811, 10.509, 5.66], [2.635, 9.324, 4.853], [1.571, 3.995, 4.992], [0.707, 2.652, 8.332], [9.949, 6.906, 2.498]], "Si": [[10.882, 1.964, 0.009], [6.812, 9.395, 6.343], [2.2, 7.735, 5.26], [4.351, 10.688, 7.415], [6.415, 1.911, 1.169], [0.144, 7.514, 3.197], [6.473, 7.86, 3.804], [2.407, 3.858, 3.636], [4.31, 6.143, 3.579], [4.224, 9.784, 4.618], [8.777, 8.353, 8.419], [0.117, 9.787, 9.019], [6.057, 9.418, 9.272], [2.158, 6.193, 1.623], [7.0, 4.526, 7.039], [9.29, 8.51, 2.308], [2.574, 0.082, 8.736], [2.33, 8.295, 8.476], [1.662, 3.978, 0.623], [7.911, 6.648, 6.463], [2.639, 5.575, 9.543], [8.548, 2.147, 2.111], [2.514, 1.092, 0.39], [3.845, 1.102, 2.854], [10.941, 1.313, 8.493], [0.232, 4.026, 9.187], [6.963, 6.742, 9.602], [5.13, 0.473, 10.212]], "Sr": [[7.801, 5.886, 1.643], [8.408, 1.678, 6.155], [1.582, 1.796, 5.88], [10.168, 9.425, 5.828], [0.845, 10.179, 1.777], [11.008, 5.579, 6.52], [4.608, 6.494, 7.096], [8.178, 3.438, 10.022], [4.515, 8.811, 0.989], [6.358, 3.777, 4.039], [4.835, 4.373, 0.377], [6.875, 10.991, 3.374], [8.545, 10.652, 10.773], [10.815, 6.881, 10.698], [4.789, 2.724, 8.212]]}}, "structure_relaxed_by_dft": {"cubic_cell_side_angstrom": 11.199, "positions_angstrom": {"N": [[5.284, 1.865, 2.459], [5.789, 1.949, 10.733], [1.054, 8.517, 9.544], [0.258, 3.582, 10.878], [0.627, 7.313, 4.779], [0.877, 0.012, 8.66], [3.37, 0.658, 10.124], [5.69, 7.894, 9.887], [5.98, 6.243, 3.33], [7.413, 3.377, 1.522], [3.299, 0.817, 7.288], [0.861, 0.852, 0.284], [1.63, 4.59, 2.256], [5.119, 9.837, 6.124], [1.216, 7.538, 1.895], [9.78, 9.685, 8.612], [9.897, 1.479, 9.815], [7.678, 8.459, 2.714], [1.178, 5.296, 8.718], [6.931, 6.026, 7.9], [8.092, 5.034, 5.806], [7.716, 0.808, 1.384], [3.161, 0.14, 1.624], [9.268, 7.487, 6.993], [3.232, 9.705, 8.33], [5.535, 11.037, 8.591], [7.21, 9.116, 8.001], [3.505, 6.788, 4.864], [6.92, 7.808, 5.516], [5.198, 8.986, 3.503], [2.254, 5.498, 0.032], [8.48, 7.424, 9.83]], "O": [[9.8, 9.086, 0.903], [5.471, 4.248, 6.363], [3.715, 6.501, 2.024], [2.029, 7.755, 6.935], [8.482, 2.01, 3.748], [2.669, 2.199, 3.461], [3.933, 4.471, 3.594], [10.027, 2.21, 1.425], [6.735, 5.459, 10.627], [2.76, 2.776, 0.538], [7.226, 3.089, 7.783], [10.486, 9.076, 3.355], [5.889, 10.324, 10.814], [4.098, 0.17, 4.198], [9.91, 4.388, 8.717], [10.443, 1.045, 6.894], [3.193, 7.046, 9.105], [3.889, 4.606, 9.275], [7.828, 10.463, 5.645], [2.625, 9.324, 4.847], [1.554, 3.954, 5.006], [0.704, 2.635, 8.299], [9.915, 6.897, 2.522]], "Si": [[10.839, 1.942, 11.194], [6.816, 9.359, 6.33], [2.198, 7.728, 5.261], [4.356, 10.667, 7.383], [6.402, 1.916, 1.163], [0.146, 7.508, 3.211], [6.463, 7.838, 3.791], [2.385, 3.838, 3.638], [4.302, 6.121, 3.58], [4.223, 9.765, 4.609], [8.759, 8.314, 8.415], [0.131, 9.762, 9.038], [6.027, 9.404, 9.252], [2.14, 6.176, 1.628], [6.978, 4.513, 7.011], [9.264, 8.503, 2.31], [2.572, 0.096, 8.697], [2.343, 8.287, 8.479], [1.621, 3.97, 0.629], [7.901, 6.633, 6.443], [2.606, 5.562, 9.519], [8.534, 2.139, 2.104], [2.51, 1.097, 0.369], [3.834, 1.108, 2.838], [10.907, 1.295, 8.453], [0.207, 4.008, 9.15], [6.928, 6.708, 9.57], [5.122, 0.504, 10.169]], "Sr": [[7.802, 5.894, 1.574], [8.363, 1.664, 6.156], [1.548, 1.724, 5.831], [10.21, 9.451, 5.867], [0.87, 10.106, 1.702], [10.964, 5.529, 6.482], [4.586, 6.473, 7.083], [8.115, 3.396, 9.991], [4.576, 8.766, 1.02], [6.363, 3.775, 4.007], [4.797, 4.347, 0.393], [6.859, 10.981, 3.383], [8.506, 10.599, 10.751], [10.811, 6.849, 10.654], [4.73, 2.727, 8.153]]}}, "run_times": ["melt and quench on the learned potential PET-MAD-S 1.6 (with VASP's single points, to correct its pressure), 6 runs (98 to 103 atoms): 5,401 to 7,709 s each on 4 vCPUs (AMD EPYC).", "r²SCAN+rVV10 relaxation in VASP, 6 runs (98 to 103 atoms): 229 to 1,197 s each on 16 vCPUs (AMD EPYC, Intel Xeon).", "r²SCAN response to a field in VASP, 4 runs (98 to 102 atoms): 790 to 1,811 s each on 16 vCPUs (AMD EPYC, Intel Xeon).", "r²SCAN+rVV10 force constants in VASP, 4 runs (98 to 102 atoms): 509 to 974 s each on 16 vCPUs (AMD EPYC, Intel Xeon).", "r²SCAN+rVV10 elastic constants in VASP, 6 runs (98 to 103 atoms): 538 to 1,644 s each on 16 vCPUs (AMD EPYC, Intel Xeon).", "HSE06 levels in VASP, 4 runs (98 to 102 atoms): 187 to 261 s each on 16 vCPUs (AMD EPYC).", "r²SCAN optical spectrum in VASP, 4 runs (98 to 102 atoms): 465 to 752 s each on 16 vCPUs (AMD EPYC, Intel Xeon)."]}